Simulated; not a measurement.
{"material": "AlN with Sr on 12.5% of the cation sites and Hf on 12.5% of the cation sites, stress-free", "wanted": "its permittivity, stiffness and piezoelectric constants", "series": ["AlN with 6 X on cation sites and 6 Hf on cation sites, in a cell of 48 formula units, stress-free: the element X changes", "AlN with 6 Sr on cation sites and 6 X on cation sites, in a cell of 48 formula units, stress-free: the element X changes", "AlN with n Sr on cation sites and n Hf on cation sites, in a cell of 48 formula units, stress-free: the number n changes"], "method": "Plane-wave PAW DFT in our DFT code, at 0 K, in a neutral periodic cell of 48 formula units, Al36Sr6Hf6N48, with a smooth cutoff centred at 570 eV (510 in HSE06). Structures were searched with the learned potential PET-MAD, and relaxed on the forces of r²SCAN+rVV10. The cations are in one fixed quasi-random arrangement. The cell's a and c are relaxed, and it keeps its hexagonal shape. Values in r²SCAN, PBEsol, LDA and HSE06 are each relaxed again in that functional, on its own lattice. Gaps are between the last filled and the first empty level on four k-points that include Γ, after a search for lower electronic states. Optical permittivities and Born charges are by perturbation theory, on k-points that our DFT code refines. The ions' harmonic response, the stiffness and the Berry phases are by finite differences on the k-point (¼, ¼, ¼), and in HSE06 on those four points.", "definitions": "Permittivities are relative and at fixed strain, stiffnesses are at fixed field, and piezoelectric constants are the proper ones. All are those of one domain, with no part from moving walls, hopping defects or a change of phase. Axis 3 is c, from a cation to the anion that it bonds along c, and the tensors are averaged about it. d33f = e33/C33 and e31f = e31 − e33·C13/C33 are a clamped film's, kt² = e33²/(e33² + ε₀·ε33·C33), and the sound speed is the longitudinal one at open circuit. The effective polar frequency is that at which one vibration with all the Born charges' strength would give the ions' part of the permittivity. The shifts are means along axis 3, for a field or a strain along it, and linearity is tested only there. Coordinations are Hoppe's effective ones.", "known_errors": ["Mean errors of r²SCAN+rVV10 against measurements at room temperature, with marks that were set beforehand: undoped wurtzites' stiffness, 5% on 15 values (mark 10%); undoped wurtzites' piezoelectric constants, 17% on 6 values (mark 20%); undoped wurtzites' static permittivity, 8% on 5 values (mark 15%); AlScN's stiffness, 5% on 14 values (mark 10%) and 8% on 6 changes with doping (mark 50%); AlScN's piezoelectric constants e, 10% on 11 values (mark 20%) and 22% on 2 changes with doping (mark 50%); AlScN's piezoelectric constants d, 13% on 7 values (mark 30%); d33 in wurtzite alloys other than AlScN, 57% on 4 values (mark 30%), which misses; their gain in d33, 37% on 6 changes with doping (mark 50%); AlN alloys' coupling, 36% on 7 values (mark 30%) and 65% on 2 changes with doping (mark 50%), which misses; AlN alloys' sound speed, 6% on 5 values (mark 7%) and 20% on 3 changes with doping (mark 50%); AlN alloys' static permittivity, 19% on 8 values (mark 20%); wurtzites' optical permittivity, 12% on 11 values (mark 10%) and 37% on 5 changes with doping (mark 50%), which misses.", "For AlN and its alloys alone, the sizes were off by these amounts: static permittivity −35 to +15% (9 values); constants e −13 to +24% (14 values); constants d −22 to +28% (9 values); coupling −4 to +94% (7 values); stiffness −16 to +14% (19 values); optical permittivity −6 to −3% (3 values).", "Most alloys' measured values are films' or resonators', and laboratories differ by up to about half, so that error may not all be the method's. Strained films, GaN's piezoelectric constants and hosts other than AlN, GaN and ZnO weren't checked against measurements.", "Against denser k-meshes, in three alloys, the semilocal permittivities, stiffnesses and e33 moved by 0.2% at most, and the shears' e by under 2%.", "In 8 polar cells VASP, along our DFT code's patterns of shifts, differed on average by 12.6% in the ions' part of ε33, 1.2% in e33 and 0.3% in C33.", "In 12 nitride alloys, the standard deviation between two or three quasi-random arrangements was 0 to 8% in e33, 1 to 12% in d33f and 0 to 5% in ε33."], "phases": {"wurtzite": {"static_permittivity_33": {"r²SCAN+rVV10": 11.63, "r²SCAN": 11.7, "PBEsol": 12.39, "LDA": 12.13, "HSE06": 11.64}, "static_permittivity_11": {"r²SCAN+rVV10": 9.88, "r²SCAN": 9.9, "PBEsol": 10.55, "LDA": 10.36, "HSE06": 9.76}, "optical_permittivity_33": {"r²SCAN+rVV10": 5.09, "r²SCAN": 5.06, "PBEsol": 5.62, "LDA": 5.55, "HSE06": 4.87}, "optical_permittivity_11": {"r²SCAN+rVV10": 4.93, "r²SCAN": 4.9, "PBEsol": 5.42, "LDA": 5.37, "HSE06": 4.72}, "e33_C_per_m2": {"r²SCAN+rVV10": 1.35, "r²SCAN": 1.27, "PBEsol": 1.45, "LDA": 1.53, "HSE06": 1.34}, "e31_C_per_m2": {"r²SCAN+rVV10": -0.58, "r²SCAN": -0.56, "PBEsol": -0.6, "LDA": -0.64, "HSE06": -0.58}, "e15_C_per_m2": {"r²SCAN+rVV10": -0.34, "r²SCAN": -0.32, "PBEsol": -0.35, "LDA": -0.37, "HSE06": -0.32}, "d33_pm_per_V": {"r²SCAN+rVV10": 8.1, "r²SCAN": 7.6, "PBEsol": 9.7, "LDA": 9.9, "HSE06": 8.2}, "d31_pm_per_V": {"r²SCAN+rVV10": -3.6, "r²SCAN": -3.4, "PBEsol": -4.2, "LDA": -4.3, "HSE06": -3.6}, "d15_pm_per_V": {"r²SCAN+rVV10": -4.2, "r²SCAN": -3.9, "PBEsol": -4.7, "LDA": -4.8, "HSE06": -3.9}, "d33f_pm_per_V": {"r²SCAN+rVV10": 5.14, "r²SCAN": 4.88, "PBEsol": 5.98, "LDA": 6.02, "HSE06": 5.19}, "e31f_C_per_m2": {"r²SCAN+rVV10": -1.14, "r²SCAN": -1.07, "PBEsol": -1.24, "LDA": -1.32, "HSE06": -1.14}, "thickness_coupling_kt2_percent": {"r²SCAN+rVV10": 6.3, "r²SCAN": 5.7, "PBEsol": 7.3, "LDA": 7.9, "HSE06": 6.3}, "C33_GPa": {"r²SCAN+rVV10": 262, "r²SCAN": 261, "PBEsol": 242, "LDA": 253, "HSE06": 258}, "C11_GPa": {"r²SCAN+rVV10": 281, "r²SCAN": 279, "PBEsol": 264, "LDA": 277, "HSE06": 281}, "C12_GPa": {"r²SCAN+rVV10": 128, "r²SCAN": 125, "PBEsol": 123, "LDA": 131, "HSE06": 126}, "C13_GPa": {"r²SCAN+rVV10": 108, "r²SCAN": 106, "PBEsol": 106, "LDA": 113, "HSE06": 108}, "C44_GPa": {"r²SCAN+rVV10": 82, "r²SCAN": 82, "PBEsol": 76, "LDA": 78, "HSE06": 83}, "sound_speed_along_c_km_per_s": {"r²SCAN+rVV10": 7.73, "r²SCAN": 7.71, "PBEsol": 7.48, "LDA": 7.58, "HSE06": 7.68}, "gap_eV": {"r²SCAN+rVV10": 1.75, "r²SCAN": 1.78, "PBEsol": 1.44, "LDA": 1.38, "HSE06": 2.59}, "lattice_constants_A": {"r²SCAN+rVV10": [3.272, 5.161], "r²SCAN": [3.277, 5.172], "PBEsol": [3.277, 5.159], "LDA": [3.25, 5.115], "HSE06": [3.275, 5.159]}, "what_explains_them_in_r²SCAN+rVV10": {"c_over_a": 1.578, "mean_u": 0.3859, "least_and_most_buckling_of_a_column_A": [0.18, 0.79], "volume_per_cation_site_A3": 23.92, "density_g_per_cm3": 4.686, "by_element": {"Al": {"coordination": 3.9, "bond_A": 1.909, "bader_charge_e": 2.49, "born_charge_11_33_e": [2.62, 2.73], "shift_against_N_pm_per_MV_per_cm": 0.28, "shift_against_N_pm_per_percent_of_strain": 0.67}, "Hf": {"coordination": 4.0, "bond_A": 2.056, "bader_charge_e": 2.31, "born_charge_11_33_e": [3.52, 3.85], "shift_against_N_pm_per_MV_per_cm": 0.35, "shift_against_N_pm_per_percent_of_strain": 1.75}, "Sr": {"coordination": 4.1, "bond_A": 2.395, "bader_charge_e": 1.41, "born_charge_11_33_e": [2.28, 2.27], "shift_against_N_pm_per_MV_per_cm": 0.37, "shift_against_N_pm_per_percent_of_strain": 2.13}, "N": {"coordination": 3.5, "bond_A": 1.929, "bader_charge_e": -2.33, "born_charge_11_33_e": [-2.69, -2.81]}}, "largest_shear_stress_that_the_held_shape_leaves_GPa": 2.1, "effective_polar_frequency_11_33_per_cm": [553, 502], "ions'_part_of_the_permittivity_33": {"linear": 6.54, "between fields of ±1 MV/cm": 6.54}, "with_the_ions_clamped": {"e33_C_per_m2": -0.51, "C33_GPa": 394}, "ions'_part_of_e33_C_per_m2": {"linear": 1.86, "between strains of ±0.5%": 1.86}}}}, "changes": {"from": "AlN, stress-free", "the wurtzite phase's static permittivity along c": {"r²SCAN+rVV10": 2.48, "r²SCAN": 2.53, "PBEsol": 2.6, "LDA": 2.6, "HSE06": 2.49, "methods_agree_on_the_sign": "yes"}, "the wurtzite phase's e33, in C/m²": {"r²SCAN+rVV10": -0.16, "r²SCAN": -0.19, "PBEsol": -0.14, "LDA": -0.11, "HSE06": -0.19, "methods_agree_on_the_sign": "yes"}, "the wurtzite phase's d33 with its plane clamped, in pm/V": {"r²SCAN+rVV10": 1.22, "r²SCAN": 1.07, "PBEsol": 1.5, "LDA": 1.59, "HSE06": 1.17, "methods_agree_on_the_sign": "yes"}, "the wurtzite phase's thickness coupling kt², in %": {"r²SCAN+rVV10": -0.5, "r²SCAN": -0.7, "PBEsol": -0.3, "LDA": 0.0, "HSE06": -0.8, "methods_agree_on_the_sign": "too close to tell"}, "the wurtzite phase's C33, in GPa": {"r²SCAN+rVV10": -122, "r²SCAN": -123, "PBEsol": -112, "LDA": -118, "HSE06": -123, "methods_agree_on_the_sign": "yes"}}, "r²SCAN+rVV10_structure_of_the_wurtzite_phase": {"cell_A": [[9.815, 0.0, 0.0], [0.0, 11.333, 0.0], [0.0, 0.0, 10.322]], "fractional_positions": {"Al": "0.9973 0.9996 0.9960; 0.1546 0.2582 0.0044; 0.9978 0.1617 0.2486; 0.1564 0.4114 0.2505; 0.9941 0.9996 0.5023; 0.1450 0.2625 0.4970; 0.9888 0.1698 0.7451; 0.1477 0.4161 0.7449; 0.9979 0.4993 0.9938; 0.9981 0.6718 0.2595; 0.1577 0.9275 0.2637; 0.9903 0.5031 0.5077; 0.1479 0.7548 0.5041; 0.9874 0.6649 0.7434; 0.1542 0.9083 0.7457; 0.3254 0.1800 0.2595; 0.5073 0.4113 0.2608; 0.5116 0.2528 0.4892; 0.3248 0.4914 0.0220; 0.5094 0.7352 0.0040; 0.5096 0.9275 0.2690; 0.5177 0.7501 0.4987; 0.5135 0.8958 0.7410; 0.8356 0.2514 0.9891; 0.6740 0.1578 0.2618; 0.6778 0.9957 0.5046; 0.8343 0.2454 0.5041; 0.6725 0.1643 0.7342; 0.8385 0.4161 0.7475; 0.6743 0.5004 0.0021; 0.8361 0.7491 0.9913; 0.8387 0.9239 0.2582; 0.6811 0.5029 0.5068; 0.8371 0.7544 0.5059; 0.6842 0.6682 0.7452; 0.8449 0.9135 0.7466", "Hf": "0.1469 0.7481 0.0024; 0.5069 0.2635 0.0167; 0.3310 0.6720 0.2389; 0.3232 0.4869 0.4806; 0.8427 0.4100 0.2474; 0.6771 0.6731 0.2445", "Sr": "0.3438 0.9936 0.9964; 0.3364 0.0117 0.4974; 0.3171 0.1579 0.7410; 0.5040 0.4088 0.7473; 0.3373 0.6797 0.7551; 0.6696 0.9990 0.9840", "N": "0.9994 0.0034 0.1871; 0.1515 0.2533 0.1911; 0.9945 0.1639 0.4349; 0.1310 0.4195 0.4284; 0.0007 0.0076 0.6880; 0.1212 0.2669 0.6765; 0.9973 0.1671 0.9377; 0.1610 0.4219 0.9437; 0.0088 0.5116 0.1834; 0.1515 0.7619 0.2023; 0.9913 0.6623 0.4413; 0.1322 0.9055 0.4375; 0.9932 0.5035 0.6929; 0.1266 0.7561 0.6827; 0.9842 0.6539 0.9327; 0.1406 0.9088 0.9323; 0.3330 0.0079 0.2402; 0.5099 0.2477 0.2170; 0.3240 0.2283 0.4346; 0.5254 0.4215 0.4439; 0.3337 0.9458 0.7190; 0.5217 0.2218 0.6589; 0.3271 0.2061 0.9680; 0.4989 0.4381 0.9837; 0.3309 0.4840 0.2171; 0.5058 0.7650 0.1921; 0.3317 0.6765 0.4437; 0.5354 0.9020 0.4420; 0.2962 0.4832 0.6656; 0.5433 0.7454 0.6705; 0.3312 0.6571 0.0076; 0.5097 0.8650 0.9147; 0.6722 0.9999 0.2167; 0.8318 0.2383 0.1823; 0.6778 0.1631 0.4413; 0.8348 0.4127 0.4449; 0.6801 0.9961 0.6961; 0.8311 0.2528 0.6880; 0.6706 0.2021 0.9163; 0.8366 0.4164 0.9470; 0.6676 0.4955 0.1929; 0.8490 0.7595 0.1857; 0.6811 0.6624 0.4385; 0.8376 0.9146 0.4448; 0.7024 0.5141 0.6851; 0.8368 0.7531 0.6895; 0.6761 0.6582 0.9525; 0.8639 0.8988 0.9283"}}, "run_times": ["one phase's search with PET-MAD, and its r²SCAN+rVV10 relaxations in our DFT code, 2 runs (96 atoms): 195 to 300 s each on 8 vCPUs (AMD EPYC).", "r²SCAN+rVV10 relaxations and responses to fields and strains, for 1 phase, in our DFT code (96 atoms): 1,997 s on 16 vCPUs (AMD EPYC).", "the phases relaxed again in r²SCAN, in our DFT code, with steps from PET-MAD (96 atoms): 84 s on 8 vCPUs (Intel Xeon).", "r²SCAN relaxations and responses to fields and strains, for 1 phase, in our DFT code (96 atoms): 1,584 s on 16 vCPUs (Intel Xeon).", "the phases relaxed again in PBEsol, in our DFT code, with steps from PET-MAD (96 atoms): 37 s on 8 vCPUs (AMD EPYC).", "PBEsol relaxations and responses to fields and strains, for 1 phase, in our DFT code (96 atoms): 716 s on 16 vCPUs (Intel Xeon).", "the phases relaxed again in LDA, in our DFT code, with steps from PET-MAD (96 atoms): 39 s on 8 vCPUs (AMD EPYC).", "LDA relaxations and responses to fields and strains, for 1 phase, in our DFT code (96 atoms): 672 s on 16 vCPUs (Intel Xeon).", "HSE06 relaxations and responses to fields and strains, for 1 phase, in our DFT code (96 atoms): 182 s on one H100."]}